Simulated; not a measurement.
{"formula": "Eu2Rh3Ga9", "space_group": "Cmcm", "property": "Mössbauer parameters", "of": {"nucleus": "151Eu"}, "method": {"name": "r²SCAN", "program": "dft", "known_error": "In our tests its isomer shifts missed 26 measured ones by 1.3 mm/s on average, of a range of 14."}, "notes": ["The parameters are for atoms at rest. Velocities are for the γ ray of 21.54 keV. The coupling is eQVzz, for the ground level's tabulated quadrupole moment Q of +903 mb (Stone, IAEA, INDC(NDS)-0833, 2021).", "The isomer shift is against EuF₃, from the density at the nucleus by a straight line that is fitted to the measured shifts of 26 sites. It spreads the shifts of Eu(II) about half as widely again as they are measured. For Eu(III) it has held only in oxides and a fluoride. Beside Cl and Br, r²SCAN left that ion partly divalent, and its shift 4 mm/s too low. We haven't compared this nucleus's calculated couplings with measured ones.", "Spin–orbit coupling is left out, which can move the gradients at and beside Eu. In our tests it moved some heavy elements' by next to nothing, and Bi's in Bi₂Se₃ by over half.", "The gradients are those of the magnetic state, whose order, uneven filling of the orbitals or slight distortion can give a site a gradient or an asymmetry that the structure's symmetry forbids.", "In a metal, Eu that is really trivalent or of intermediate valence can come out too nearly divalent, with a shift that is several mm/s too low.", "The remaining notes are on the crystal's structure and ground state.", "r²SCAN puts Eu's filled 4f levels too high, which narrows the gap of a compound of divalent Eu or closes it, and its volume can be 5% too small. It also binds trivalent Eu too weakly, by about 0.6 eV for each Eu atom beyond its usual error, in our test against measurement.", "r²SCAN can choose the wrong magnetic order in a metal."], "structure": {"cell": {"a": 12.978, "b": 7.564, "c": 9.735}, "sites": [["Eu", "8g", 0.1648, 0.1665, 0.25], ["Rh", "4a", 0, 0, 0], ["Rh", "8e", 0.3292, 0, 0], ["Ga", "4c", 0, 0.8705, 0.25], ["Ga", "8f", 0, 0.3371, 0.0604], ["Ga", "8g", 0.1037, 0.5604, 0.25], ["Ga", "16h", 0.1645, 0.1701, 0.5728]], "relaxed_in": "r²SCAN", "starting_structure": "a calculated one from the Materials Project"}, "values": {"sites": {"Eu": {"isomer_shift_mm_per_s": -7.9, "quadrupole_coupling_mm_per_s": -2.25, "Vzz_1e21_V_per_m2": -1.79, "asymmetry": 0.39, "Vzz_axis": "along c (towards a neighbouring Ga)"}}}, "ground_state": {"method": "r²SCAN", "program": "dft", "energy_above_hull_meV_per_atom": 0, "magnetic_order": "antiferromagnetic"}, "notes_on_the_results": {"notes": ["No hyperfine field is given, since in our tests at Eu and Gd its contact part was 3 to 8 times the whole measured field."]}, "run_times": {"this_property": ["r²SCAN single point with electric field gradients, 2 runs (28 atoms, spin-polarised): 3.5 min (144 k-points) and 7.2 min (240 k-points) on 16 vCPUs (AMD EPYC)."]}}